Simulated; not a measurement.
{"formula": "Ba2Pt3AuIn4", "space_group": "P-4m2", "property": "optical response and colour of a metal", "method": {"name": "r²SCAN", "program": "dft", "known_error": "In our tests on 21 metals, its reflectance near 633 nm missed the measured one by 4 percentage points in the median, but by 19 to 28 in copper, TiN and AuAl₂, and in an earlier test by 38 in VN."}, "notes": ["The spectrum is that of independent particles, without local fields or spin–orbit coupling. The free electrons' damping isn't calculated, but taken as 0.1 eV. The transitions between bands are smeared by 0.1 eV, and their lifetimes, which would smooth peaks and dips, are left out.", "A reflectance is a flat surface's at normal incidence, and the colour is that of its mirror reflection in daylight. They and ε are means over polarisations. The film is free-standing and has that mean ε, and the sunlight is AM1.5G. The sphere is far smaller than the wavelength, and a value for a range is a mean over photon energy.", "The lowest plasmon is taken as the first energy at which ε₁ rises through zero with an ε₂ under 2, or under 5 if that zero is sharp. The strongest peak of energy loss can lie far higher. Over 8 eV ε₁ often grazes zero, so the plasmon can be many eV wide, and another zero could have counted. Its energy hasn't been tested against measurement."], "values": {"unscreened_plasma_energy_of_free_electrons_eV": 4.02, "least_unscreened_plasma_energy_over_polarisations_eV": 3.08, "polarisation_of_plasmon_and_onset": "across c", "lowest_plasmon_eV": 10.25, "interband_onset_eV": null, "reflectance_percent": {"450 nm": 49, "550 nm": 63, "633 nm": 63, "650 nm": 63}, "permittivity_at_633_nm": {"ε1": -8.7, "ε2": 16}, "interband_ε2": {"0.5 eV": 63, "0.75 eV": 46, "1 eV": 29, "1.25 eV": 27, "1.5 eV": 26, "2 eV": 15, "3 eV": 7.2, "5 eV": 5.0}, "plasmonic_quality_−ε1/ε2_at_633_nm": 0.54, "colour_CIELAB": {"L*": 83, "a*": -4, "b*": 12, "C*": 13}, "sunlight_absorbed_by_an_opaque_piece_percent": 37, "daylight_through_a_10_nm_film_percent": 33, "width_of_hyperbolic_range_eV": 0.0, "absorption_of_a_small_sphere_in_water_um2_per_um3": {"400 to 700 nm": 27, "700 to 1350 nm": 5.2}, "mean_interband_ε2_from_800_to_2500_nm": 37}, "structure": {"cell": {"a": 4.902, "c": 10.421}, "sites": [["Ba", "2g", 0, 0.5, 0.2389], ["Pt", "1a", 0, 0, 0], ["Pt", "2g", 0, 0.5, 0.6203], ["Au", "1b", 0.5, 0.5, 0], ["In", "1c", 0.5, 0.5, 0.5], ["In", "1d", 0, 0, 0.5], ["In", "2g", 0, 0.5, 0.8778]], "relaxed_in": "r²SCAN", "starting_structure": "a calculated one from the Alexandria database"}, "ground_state": {"method": "r²SCAN", "program": "dft", "energy_above_hull_meV_per_atom": 23, "magnetic_order": "none"}, "notes_on_the_results": {"notes": ["The free electrons' plasma energy is 4.02 eV (4.4 across c and 3.1 along c). The plasmon is given for light polarised across c, where the crystal conducts best. With the transitions between bands, the lowest plasmon lies at 10.25 eV, where that polarisation's ε₁ rises through zero and ε₂, with the free electrons' part, is 1.4.", "For light polarised across c, the ε₂ of the transitions between bands is already over 1 at 0.3 eV, the lowest energy that is looked at, so no onset is given. A clear window, in which it stays under 1 just above the plasmon, is looked for only where the plasmon lies under 5 eV.", "At 633 nm, depending on the polarisation, it reflects 65% across c and 59% along c, a contrast of 5 points by the unrounded values.", "The absorption of a small sphere of it in water has no strong, clear peak between 0.5 and 5 eV, but rises to 76 μm² per μm³ by 5 eV. The sphere's plasmon needs ε₁ near −3.5 and a small ε₂.", "From 3.56 eV to 4.56 eV, ε₁ is negative for one polarisation and positive for another, and that is the widest of several such stretches. But to count as hyperbolic it has to be larger in size than ε₂ in both, and no such range is 0.05 eV wide. Within that stretch it comes nearest at 4.37 eV, where ε is −0.84 + 6.0i across c and 1.0 + 6.8i along c."]}, "run_times": {"this_property": ["r²SCAN single point with independent-particle optics (10 atoms, 294 k-points, 147-point k-mesh for the optics, 171 bands, k·p interpolation between the k-points): 2.0 min on 4 vCPUs (AMD EPYC)."]}}